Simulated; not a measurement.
{"series": "the reactions of one bond (at Si6–Si144, one of the stack's own Si–Si bonds) in a stack of SiO₂ on Si(001), by the reagent", "what_changes": "the reagent", "about": "These values are gathered from the members' own records, and the series may have further members that aren't given here. A pair of members is compared in the methods that have both. The methods disagree on it if two put it in opposite orders, each by more than any stated margin, and it's otherwise too close to tell if one is within that margin. Signs are counted likewise. A percentage is null where the mean size is within the margin. Agreement between methods doesn't show that they're right.", "quantities": [{"quantity": "the barrier from the start, in eV", "methods_and_checks": ["Plane-wave PAW DFT, with waves that fade out about a cutoff of 510 eV and end at 561, the one k-point (¼, ¼, ¼) and 0.01 eV of Gaussian smearing. A learned potential proposed each route, and r²SCAN and HSE06 each relaxed its ends and its elastic band, unless a member's note says otherwise. The other hybrids are single points on HSE06's path, and the other functionals on r²SCAN's. Each member has its own lowest route, so the partner atoms can differ, as well as what the series changes. A route has a start and an end. Each is this route's own local minimum, with the reactants or the products side by side, and their lowest form can lie well under it. Against 10 measured activation energies of H₂'s reaction with dangling bonds and of the H's loss, with zero-point terms, HSE06 was 0.35 eV off on average (16% of their size). That missed our marks, but beat predicting no change between like cases. The others' mean misses were: HISS 0.36 eV (17%), r²SCAN 0.39 eV (18%). At the Si and Ge of a channel, its barriers counted from H₂ in the gas were on average 0.33 eV too low (21%), and its energies to free an H atom 0.48 eV too high (18%). Some of the measured barriers count from H₂ dissolved in the oxide, which could move that first error by 0.1 eV (6%) either way. Those are all in Si, SiGe, SiC or SiO₂, and no other material's, passivant's or step's energy was checked."], "members": [{"member": "H that leaves", "note": "The step is Si–H–Si → Si–Si + H on a nearby anion, in a cell of charge +1. In r²SCAN another route's end, with the products placed otherwise, lies 0.47 eV under this one's, so the barrier from there is that much higher.", "HSE06": 1.61, "HISS": 1.8, "r²SCAN": 1.59}, {"member": "HCl", "note": "The step is Si–Si + HCl → Si–Cl + H–Si. In HSE06 and r²SCAN the program warned that an end may lie above its minimum, which would make the barrier from it too low. In HSE06 the path passes a well of at least 0.68 eV, so it is more than one step, and only one of its tops was climbed. In HSE06 the path dips at least 0.06 eV under its end on that side of the top, so the barrier from that dip is higher. In r²SCAN the path passes a well of at least 0.79 eV, so it is more than one step, and only one of its tops was climbed. In r²SCAN the path dips at least 0.10 eV under its end on that side of the top, so the barrier from that dip is higher.", "HSE06": 2.7, "HISS": 2.92, "r²SCAN": 2.64, "r²SCAN+rVV10": 2.62, "RPBE": 2.6}, {"member": "HF", "note": "The step is Si–Si + HF → Si–F + H–Si. In HSE06 the path passes a well of at least 0.80 eV, so it is more than one step, and only one of its tops was climbed.", "HSE06": 1.01, "HISS": 1.1, "r²SCAN": 0.86, "r²SCAN+rVV10": 0.86, "RPBE": 0.78}, {"member": "H₂", "note": "The step is Si–Si + H₂ → Si–H + H–Si. "}, {"member": "H₂O", "note": "The step is Si–Si + H₂O → Si–OH + H–Si. In HSE06 and r²SCAN the step between the relaxed ends differs from its name, as Si6–O259 also forms. In HSE06 and r²SCAN the program warned that an end may lie above its minimum, which would make the barrier from it too low.", "HISS": 2.55, "r²SCAN": 2.25, "r²SCAN+rVV10": 2.24}, {"member": "NH₃", "note": "The step is Si–Si + NH₃ → Si–NH₂ + H–Si. In r²SCAN the step between the relaxed ends differs from its name, as Si161–N259 also breaks and Si144–H262 also forms. HSE06 gave no path of its own. Its end relaxed to quite another structure. The hybrids' values are single points on r²SCAN's path.", "HSE06": 3.09, "HISS": 3.32, "r²SCAN": 2.92, "r²SCAN+rVV10": 2.91, "RPBE": 2.93}]}, {"quantity": "the reverse barrier, in eV", "methods_and_checks": ["Plane-wave PAW DFT, with waves that fade out about a cutoff of 510 eV and end at 561, the one k-point (¼, ¼, ¼) and 0.01 eV of Gaussian smearing. A learned potential proposed each route, and r²SCAN and HSE06 each relaxed its ends and its elastic band, unless a member's note says otherwise. The other hybrids are single points on HSE06's path, and the other functionals on r²SCAN's. Each member has its own lowest route, so the partner atoms can differ, as well as what the series changes. A route has a start and an end. Each is this route's own local minimum, with the reactants or the products side by side, and their lowest form can lie well under it. Against 10 measured activation energies of H₂'s reaction with dangling bonds and of the H's loss, with zero-point terms, HSE06 was 0.35 eV off on average (16% of their size). That missed our marks, but beat predicting no change between like cases. The others' mean misses were: HISS 0.36 eV (17%), r²SCAN 0.39 eV (18%). At the Si and Ge of a channel, its barriers counted from H₂ in the gas were on average 0.33 eV too low (21%), and its energies to free an H atom 0.48 eV too high (18%). Some of the measured barriers count from H₂ dissolved in the oxide, which could move that first error by 0.1 eV (6%) either way. Those are all in Si, SiGe, SiC or SiO₂, and no other material's, passivant's or step's energy was checked."], "members": [{"member": "H that leaves", "note": "The step is Si–H–Si → Si–Si + H on a nearby anion, in a cell of charge +1. In r²SCAN another route's end, with the products placed otherwise, lies 0.47 eV under this one's, so the barrier from there is that much higher.", "HSE06": 1.26, "HISS": 1.42, "r²SCAN": 1.11}, {"member": "HCl", "note": "The step is Si–Si + HCl → Si–Cl + H–Si. In HSE06 and r²SCAN the program warned that an end may lie above its minimum, which would make the barrier from it too low. In HSE06 the path passes a well of at least 0.68 eV, so it is more than one step, and only one of its tops was climbed. In HSE06 the path dips at least 0.06 eV under its end on that side of the top, so the barrier from that dip is higher. In r²SCAN the path passes a well of at least 0.79 eV, so it is more than one step, and only one of its tops was climbed. In r²SCAN the path dips at least 0.10 eV under its end on that side of the top, so the barrier from that dip is higher.", "HSE06": 0.89, "HISS": 1.03, "r²SCAN": 0.86, "r²SCAN+rVV10": 0.85, "RPBE": 0.75}, {"member": "HF", "note": "The step is Si–Si + HF → Si–F + H–Si. In HSE06 the path passes a well of at least 0.80 eV, so it is more than one step, and only one of its tops was climbed.", "HSE06": 2.16, "HISS": 2.33, "r²SCAN": 2.11, "r²SCAN+rVV10": 2.11, "RPBE": 1.9}, {"member": "H₂", "note": "The step is Si–Si + H₂ → Si–H + H–Si. ", "HSE06": 2.18, "HISS": 2.39, "r²SCAN": 2.1, "r²SCAN+rVV10": 2.1, "RPBE": 1.93}, {"member": "H₂O", "note": "The step is Si–Si + H₂O → Si–OH + H–Si. In HSE06 and r²SCAN the step between the relaxed ends differs from its name, as Si6–O259 also forms. In HSE06 and r²SCAN the program warned that an end may lie above its minimum, which would make the barrier from it too low.", "HSE06": 1.94, "HISS": 2.13, "r²SCAN": 1.89, "r²SCAN+rVV10": 1.89, "RPBE": 1.68}, {"member": "NH₃", "note": "The step is Si–Si + NH₃ → Si–NH₂ + H–Si. In r²SCAN the step between the relaxed ends differs from its name, as Si161–N259 also breaks and Si144–H262 also forms. HSE06 gave no path of its own. Its end relaxed to quite another structure. The hybrids' values are single points on r²SCAN's path.", "HSE06": 0.88, "HISS": 1.09, "r²SCAN": 0.82, "r²SCAN+rVV10": 0.8, "RPBE": 0.69}], "agreement": {"margin": 0.05, "all methods": {"on_each_member's_sign": {"agree": 6, "disagree": 0}, "on_each_pair's_order": {"agree": 13, "disagree": 1, "too_close_to_tell": 1}}, "HISS against HSE06": {"on_each_member's_sign": {"agree": 6, "disagree": 0}, "on_each_pair's_order": {"agree": 13, "disagree": 0, "too_close_to_tell": 2}, "mean_difference": 0.18, "mean_absolute_difference_as_percent_of_the_mean_size": 11.6, "mean_absolute_difference_in_changes_between_members_as_percent_of_their_mean_size": 4.7}, "r²SCAN against HSE06": {"on_each_member's_sign": {"agree": 6, "disagree": 0}, "on_each_pair's_order": {"agree": 13, "disagree": 0, "too_close_to_tell": 2}, "mean_difference": -0.07, "mean_absolute_difference_as_percent_of_the_mean_size": 4.5, "mean_absolute_difference_in_changes_between_members_as_percent_of_their_mean_size": 6.4}, "r²SCAN+rVV10 against HSE06": {"on_each_member's_sign": {"agree": 5, "disagree": 0}, "on_each_pair's_order": {"agree": 8, "disagree": 0, "too_close_to_tell": 2}, "mean_difference": -0.06, "mean_absolute_difference_as_percent_of_the_mean_size": 3.7, "mean_absolute_difference_in_changes_between_members_as_percent_of_their_mean_size": 2.8}, "RPBE against HSE06": {"on_each_member's_sign": {"agree": 5, "disagree": 0}, "on_each_pair's_order": {"agree": 8, "disagree": 0, "too_close_to_tell": 2}, "mean_difference": -0.22, "mean_absolute_difference_as_percent_of_the_mean_size": 13.7, "mean_absolute_difference_in_changes_between_members_as_percent_of_their_mean_size": 8.0}}}, {"quantity": "the reaction energy, in eV", "methods_and_checks": ["Plane-wave PAW DFT, with waves that fade out about a cutoff of 510 eV and end at 561, the one k-point (¼, ¼, ¼) and 0.01 eV of Gaussian smearing. A learned potential proposed each route, and r²SCAN and HSE06 each relaxed its ends and its elastic band, unless a member's note says otherwise. The other hybrids are single points on HSE06's path, and the other functionals on r²SCAN's. Each member has its own lowest route, so the partner atoms can differ, as well as what the series changes. A route has a start and an end. Each is this route's own local minimum, with the reactants or the products side by side, and their lowest form can lie well under it. Against 10 measured activation energies of H₂'s reaction with dangling bonds and of the H's loss, with zero-point terms, HSE06 was 0.35 eV off on average (16% of their size). That missed our marks, but beat predicting no change between like cases. The others' mean misses were: HISS 0.36 eV (17%), r²SCAN 0.39 eV (18%). At the Si and Ge of a channel, its barriers counted from H₂ in the gas were on average 0.33 eV too low (21%), and its energies to free an H atom 0.48 eV too high (18%). Some of the measured barriers count from H₂ dissolved in the oxide, which could move that first error by 0.1 eV (6%) either way. Those are all in Si, SiGe, SiC or SiO₂, and no other material's, passivant's or step's energy was checked."], "members": [{"member": "H that leaves", "note": "The step is Si–H–Si → Si–Si + H on a nearby anion, in a cell of charge +1. In r²SCAN another route's end, with the products placed otherwise, lies 0.47 eV under this one's, so the barrier from there is that much higher.", "HSE06": 0.35, "HISS": 0.38, "r²SCAN": 0.48}, {"member": "HCl", "note": "The step is Si–Si + HCl → Si–Cl + H–Si. In HSE06 and r²SCAN the program warned that an end may lie above its minimum, which would make the barrier from it too low. In HSE06 the path passes a well of at least 0.68 eV, so it is more than one step, and only one of its tops was climbed. In HSE06 the path dips at least 0.06 eV under its end on that side of the top, so the barrier from that dip is higher. In r²SCAN the path passes a well of at least 0.79 eV, so it is more than one step, and only one of its tops was climbed. In r²SCAN the path dips at least 0.10 eV under its end on that side of the top, so the barrier from that dip is higher.", "HSE06": 1.81, "HISS": 1.89, "r²SCAN": 1.78, "r²SCAN+rVV10": 1.77, "RPBE": 1.85}, {"member": "HF", "note": "The step is Si–Si + HF → Si–F + H–Si. In HSE06 the path passes a well of at least 0.80 eV, so it is more than one step, and only one of its tops was climbed.", "HSE06": -1.16, "HISS": -1.23, "r²SCAN": -1.26, "r²SCAN+rVV10": -1.26, "RPBE": -1.12}, {"member": "H₂", "note": "The step is Si–Si + H₂ → Si–H + H–Si. ", "HSE06": 0.28, "HISS": 0.29, "r²SCAN": 0.27, "r²SCAN+rVV10": 0.27, "RPBE": 0.36}, {"member": "H₂O", "note": "The step is Si–Si + H₂O → Si–OH + H–Si. In HSE06 and r²SCAN the step between the relaxed ends differs from its name, as Si6–O259 also forms. In HSE06 and r²SCAN the program warned that an end may lie above its minimum, which would make the barrier from it too low.", "HSE06": 0.44, "HISS": 0.42, "r²SCAN": 0.37, "r²SCAN+rVV10": 0.35, "RPBE": 0.68}, {"member": "NH₃", "note": "The step is Si–Si + NH₃ → Si–NH₂ + H–Si. In r²SCAN the step between the relaxed ends differs from its name, as Si161–N259 also breaks and Si144–H262 also forms. HSE06 gave no path of its own. Its end relaxed to quite another structure. The hybrids' values are single points on r²SCAN's path.", "HSE06": 2.21, "HISS": 2.23, "r²SCAN": 2.1, "r²SCAN+rVV10": 2.11, "RPBE": 2.24}], "agreement": {"margin": 0.05, "all methods": {"on_each_member's_sign": {"agree": 6, "disagree": 0}, "on_each_pair's_order": {"agree": 14, "disagree": 1}}, "HISS against HSE06": {"on_each_member's_sign": {"agree": 6, "disagree": 0}, "on_each_pair's_order": {"agree": 14, "disagree": 0, "too_close_to_tell": 1}, "mean_difference": 0.00833, "mean_absolute_difference_as_percent_of_the_mean_size": 3.7, "mean_absolute_difference_in_changes_between_members_as_percent_of_their_mean_size": 4.2}, "r²SCAN against HSE06": {"on_each_member's_sign": {"agree": 6, "disagree": 0}, "on_each_pair's_order": {"agree": 14, "disagree": 1}, "mean_difference": -0.0317, "mean_absolute_difference_as_percent_of_the_mean_size": 7.2, "mean_absolute_difference_in_changes_between_members_as_percent_of_their_mean_size": 7.0}, "r²SCAN+rVV10 against HSE06": {"on_each_member's_sign": {"agree": 5, "disagree": 0}, "on_each_pair's_order": {"agree": 10, "disagree": 0}, "mean_difference": -0.068, "mean_absolute_difference_as_percent_of_the_mean_size": 5.8, "mean_absolute_difference_in_changes_between_members_as_percent_of_their_mean_size": 2.9}, "RPBE against HSE06": {"on_each_member's_sign": {"agree": 5, "disagree": 0}, "on_each_pair's_order": {"agree": 10, "disagree": 0}, "mean_difference": 0.086, "mean_absolute_difference_as_percent_of_the_mean_size": 7.3, "mean_absolute_difference_in_changes_between_members_as_percent_of_their_mean_size": 5.6}}}, {"quantity": "the top's height over the separated reactants, with the site neutral, any molecule in the gas and any carrier at the band edge of Si, in eV", "methods_and_checks": ["Plane-wave PAW DFT, with waves that fade out about a cutoff of 510 eV and end at 561, the one k-point (¼, ¼, ¼) and 0.01 eV of Gaussian smearing. A learned potential proposed each route, and r²SCAN and HSE06 each relaxed its ends and its elastic band, unless a member's note says otherwise. The other hybrids are single points on HSE06's path, and the other functionals on r²SCAN's. Each member has its own lowest route, so the partner atoms can differ, as well as what the series changes. A route has a start and an end. Each is this route's own local minimum, with the reactants or the products side by side, and their lowest form can lie well under it. Against 10 measured activation energies of H₂'s reaction with dangling bonds and of the H's loss, with zero-point terms, HSE06 was 0.35 eV off on average (16% of their size). That missed our marks, but beat predicting no change between like cases. The others' mean misses were: HISS 0.36 eV (17%), r²SCAN 0.39 eV (18%). At the Si and Ge of a channel, its barriers counted from H₂ in the gas were on average 0.33 eV too low (21%), and its energies to free an H atom 0.48 eV too high (18%). Some of the measured barriers count from H₂ dissolved in the oxide, which could move that first error by 0.1 eV (6%) either way. Those are all in Si, SiGe, SiC or SiO₂, and no other material's, passivant's or step's energy was checked."], "members": [{"member": "HCl", "note": "The step is Si–Si + HCl → Si–Cl + H–Si. In HSE06 and r²SCAN the program warned that an end may lie above its minimum, which would make the barrier from it too low. In HSE06 the path passes a well of at least 0.68 eV, so it is more than one step, and only one of its tops was climbed. In HSE06 the path dips at least 0.06 eV under its end on that side of the top, so the barrier from that dip is higher. In r²SCAN the path passes a well of at least 0.79 eV, so it is more than one step, and only one of its tops was climbed. In r²SCAN the path dips at least 0.10 eV under its end on that side of the top, so the barrier from that dip is higher.", "HSE06": 3.12, "HISS": 3.24, "r²SCAN": 2.82, "r²SCAN+rVV10": 2.52, "RPBE": 3.57}, {"member": "HF", "note": "The step is Si–Si + HF → Si–F + H–Si. In HSE06 the path passes a well of at least 0.80 eV, so it is more than one step, and only one of its tops was climbed.", "HSE06": 2.21, "r²SCAN": 1.84, "r²SCAN+rVV10": 1.67, "RPBE": 2.41}, {"member": "H₂", "note": "The step is Si–Si + H₂ → Si–H + H–Si. "}, {"member": "H₂O", "note": "The step is Si–Si + H₂O → Si–OH + H–Si. In HSE06 and r²SCAN the step between the relaxed ends differs from its name, as Si6–O259 also forms. In HSE06 and r²SCAN the program warned that an end may lie above its minimum, which would make the barrier from it too low.", "HSE06": 2.42, "HISS": 2.54, "r²SCAN": 2.07, "r²SCAN+rVV10": 1.86, "RPBE": 2.76}, {"member": "NH₃", "note": "The step is Si–Si + NH₃ → Si–NH₂ + H–Si. In r²SCAN the step between the relaxed ends differs from its name, as Si161–N259 also breaks and Si144–H262 also forms. HSE06 gave no path of its own. Its end relaxed to quite another structure. The hybrids' values are single points on r²SCAN's path.", "HSE06": 3.07, "HISS": 3.24, "r²SCAN": 2.74, "r²SCAN+rVV10": 2.48, "RPBE": 3.44}]}]}